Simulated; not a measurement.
{"film": "amorphous Ga–Zn oxide (Ga:Zn = 1:2)", "defect": "one added H", "series": "Added H atoms in amorphous Ga–Zn oxide (Ga:Zn = 1:2), from site to site", "method": "Plane-wave PAW DFT in our DFT code, at the one k-point (¼, ¼, ¼) and at the film's own fixed lattice. r²SCAN found the structures, with the middle of a smooth cutoff at 330 eV in the searches and then at 540 eV. HSE06, DD-PBE0 and HISS are single points at those structures, at 510 eV. DD-PBE0 has 1/ε∞ = 0.302 of exact exchange, by the film's calculated ε∞, and HISS is a double range-separated hybrid. An even number of electrons was relaxed without spin, and then tested for a lower magnetic state in r²SCAN, but in the hybrids only at saddles with a narrow gap. \"HSE06, relaxed\" is no single point, but has each structure converged again in HSE06. At each charge DFT relaxed starting structures about the site, and for a full shell that stayed there a learned potential proposed more. The lowest form at the site was taken, which needn't be the lowest in the cell. Where hops were searched, it then settled, step by step, into any lower minimum that it reaches with its electrons kept, either over less than 0.2 eV or, if that minimum is no hop away, by a way no higher than its lowest hop. Values are for the settled form unless they say otherwise. H was searched throughout one sphere, of radius 3.5 Å about an O, so its forms lie at different places. At +1 it's a hydroxyl. At −1 it was searched as H⁻ on metal, and separately as a hydroxyl beside two electrons that metals trap within 4.2 Å of the H, and a level takes the lower of those in each method unless it says otherwise. That second search mostly began by drawing two metals together as the O between them made way. It had no learned potential, hops or settling, so how fast its form arises is unknown, and charge 0 wasn't started from it. A hop moves an O or H by over 1.5 Å to another site, or changes what an H is bonded to. It keeps any trapped electrons at every minimum and saddle on its way, and in r²SCAN has a barrier back of at least 0.15 eV. Its barrier is r²SCAN's highest saddle over the start, with no zero-point energy or correction for images. Where it has several, those within 0.1 eV of that one were tested too, and some lower ones, as where its prefactor is large. Its rate adds the waiting time over any of them that lengthens the wait by a quarter or more in some method. An untested one may still be the slowest. A rate is along that one way, and counts no time in any minimum but the start. A hop's end may fall further. A single hop may be undone, so these aren't the activation energies of diffusion. Climbing-image nudged elastic bands (NEBs) ran towards the likeliest neighbouring minima. A saddle was sought at each hump, and any that converged was relaxed down both sides, until saddles, or NEBs with no hump, joined the two ends, or a few rounds had run. The lowest hops found are given, with each sort of end in turn. Rates are from harmonic transition-state theory with quantum modes and no thermal expansion, times Skodje and Truhlar's tunnelling factor for a parabolic barrier. A prefactor is one saddle's rate divided by exp(−barrier/kT), so it includes the zero-point energy, which the barrier leaves out. Every method's rate has r²SCAN's prefactor, in which any other mode within 15 cm⁻¹ of zero counts as 15. The modes are the whole cell's, at the lower cutoff. Structures and charges are r²SCAN's. In, Ga and Zn count as bonded to O within 2.65, 2.35 and 2.5 Å, and to H within 2.45, 2.2 and 2.25. A bond to O is broken or made if it passes that by 0.15 Å on both sides. Coordinates are in Å from the O, the vacant site, the H or the middle of two H.", "film's_making": "The film is modelled by 7 cubic, periodic and stoichiometric cells of 156 atoms, with no surface and no hydrogen of their own. A learned potential cooled each from a melt, at 30 K/ps from 1,900 to 700 K, at no pressure. Most compositions were cooled more slowly, but those like this one then tend to crystallise. 1 more of this film's cells was dropped for beginning to crystallise. r²SCAN relaxed the cells to zero pressure, though a cube keeps a shear stress of about 1 GPa, and aged them: it put a vacancy (neutral, and +2) or a proton at each O, or a hydride beside each metal atom, relaxed, undid that and relaxed again, and kept any form that was over 0.04 eV lower with no O–O or metal–metal bond. A wider search can still find lower ones. A sputtered or ALD film isn't made so, and its structure may differ.", "known_errors": "At 34 sites r²SCAN's search was repeated with twice the effort and another seed. Of their 50 lowest barriers, 37 stayed within 0.05 eV. The rest moved by a median of 24%, and three several-fold, mostly as the defect began in another form. At the full cutoff and with opposite finite differences, 12 hops' r²SCAN prefactors moved by 0.08 of a decade (root mean square; 20%), but the harmonic approximation itself wasn't tested. Converged again in cells eight times as large, in r²SCAN at the lower cutoff, 61 barriers moved by 0.10 eV (root mean square; 12% of their mean), and most where the defect rearranges the film widely. Nine more had saddles whose filled level lay over r²SCAN's conduction edge or within 0.3 eV of it, and at least four of those ionised. Even with their electrons kept at the defect, the nine fell by 25% on average (17% in HSE06 at those structures), and two by over 75%. At the same structures, 31 r²SCAN barriers differed in VASP by 0.05 eV (root mean square; 6%). Against the RPA at the same structures, 36 barriers of defects with H were on average 12% lower in r²SCAN, and 7 to 8% in HSE06 and DD-PBE0, while HISS's scattered by 12%. For 24 of bare vacancies, the root mean square difference was 5% in HSE06 and DD-PBE0, 10% in r²SCAN and 14% in HISS. ", "lab_check": "We found no measurement of single hops in a film, or of H⁻'s, so only H⁺'s long-range diffusion was tested. For H⁺ in crystalline In₂O₃, HSE06's diffusivity at 450 °C was 6 times the measured one, within our bar of 30 times, but its activation energy was 44% (0.21 eV) too high, which misses our bar of 25%. In amorphous InGaZnO₄, HSE06's diffusivity (a geometric mean of eight cells) was off from four measured ones by a factor of 12 (from the logarithms' root mean square), within the bar of 30, being about 12 times too low at 100 °C and 19 times too high at 400. Its activation energy was 54% (0.44 eV) over the slope through those four, which misses the bar of 25%, and the other methods' were 46 to 68% over. The search was widened after the first comparison, in which HSE06 had a factor of 14 and 61%. The four are from one study, by way of a later paper's figure, of films rich in H whose ratio we took to be 1:1:1, and don't lie on one line: deuterium's slope up to 200 °C is 0.89 eV, and H's from 300 °C is 1.29. In crystalline ZnO, where we set no bar as measured slopes disagree, HSE06's diffusivity at 300 °C was about 85 times two measured ones, which traps may lower. Models of films' anneals and transistors' drift that were built on like calculations have missed their tests against measurements.", "cell": {"atoms": "Ga24 Zn48 O84", "side_Å": 12.56, "film's_density_g/cm³": 5.14}, "site": "cell 1, site 154, an O that was chosen at random, apart from its cell's others", "charges": [{"charge": "+1", "start": {"hydrogen_is": "a hydroxyl", "hydrogen": [{"nearest_O_Å": 0.972, "next_O_Å": 2.23, "between_those_O_Å": 3.14, "nearest_O's_metals": "Zn at 2.03 Å (4 O), Zn at 2.12 Å (4 O), Zn at 2.13 Å (4 O)", "Bader_charge_e": 0.58}]}, "search": "14 relaxations at neighbouring places, 26 NEBs and 23 saddles", "hops": [{"hop": "the proton moves to another O", "saddles_on_the_way": 1, "H_moves_Å": [1.49], "film's_change": {"furthest_move": "O by 0.79 Å", "move_over_0.5_Å": "2 O and 1 Zn", "bonds_broken": "1 Zn–O", "bonds_made": "2 Zn–O"}, "saddle": {"its_unstable_mode_moves_most": "H", "hydrogen": [{"nearest_O_Å": 1.166, "next_O_Å": 1.31, "between_those_O_Å": 2.39, "nearest_O's_metals": "Zn at 1.95 Å (4 O), Zn at 1.97 Å (4 O), Zn at 2.01 Å (4 O)", "Bader_charge_e": 0.61}], "atoms_within_3.5_Å_of_the_moving_H_xyz": "H 0.00 0.00 0.00; O 1.13 0.22 -0.15; O -1.25 0.35 -0.17; Zn 0.08 1.93 -0.23; Zn 1.45 -1.38 -1.22; Zn -1.72 -0.37 -1.95; O -0.11 -1.68 2.15; Zn -2.13 1.18 1.32; O -0.28 -1.70 -2.18; Zn 2.74 0.12 0.98; O -0.69 2.65 1.45; O 1.69 0.70 2.64; O 1.81 -2.86 0.00", "imaginary_wavenumber_cm⁻¹": 911}, "end": {"hydrogen_is": "a hydroxyl", "hydrogen": [{"nearest_O_Å": 0.985, "next_O_Å": 1.9, "between_those_O_Å": 2.85, "nearest_O's_metals": "Zn at 2.01 Å (4 O), Zn at 2.03 Å (4 O), Zn at 2.11 Å (4 O)", "Bader_charge_e": 0.6}]}, "end_over_the_start_eV": {"r²SCAN": 0.5, "HSE06": 0.51, "DD-PBE0": 0.49, "HISS": 0.48, "HSE06, relaxed": 0.5}, "barrier_eV": {"r²SCAN": 0.92, "HSE06": 0.96, "DD-PBE0": 0.98, "HISS": 1.05, "HSE06, relaxed": 0.96}, "barrier's_range_across_methods": {"eV": 0.13, "percent_of_their_mean": 13}, "zero-point_change_eV": -0.12, "rates": {"100 °C": {"prefactor_THz": 300.0, "log10_of_the_rate_per_second": {"r²SCAN": 2.0, "HSE06": 1.6, "DD-PBE0": 1.2, "HISS": 0.3, "HSE06, relaxed": 1.6}, "range_in_decades": 1.8, "H's_rate_over_D's": 4.6}, "250 °C": {"prefactor_THz": 84.0, "log10_of_the_rate_per_second": {"r²SCAN": 5.1, "HSE06": 4.7, "DD-PBE0": 4.4, "HISS": 3.8, "HSE06, relaxed": 4.7}, "range_in_decades": 1.3, "H's_rate_over_D's": 3.0}, "400 °C": {"prefactor_THz": 44.0, "log10_of_the_rate_per_second": {"r²SCAN": 6.8, "HSE06": 6.5, "DD-PBE0": 6.3, "HISS": 5.8, "HSE06, relaxed": 6.5}, "range_in_decades": 1.0, "H's_rate_over_D's": 2.4}}}, {"hop": "the proton moves to another O", "saddles_on_the_way": 2, "at_the_highest": "a rearrangement on the way", "H_moves_Å": [1.11], "film's_change": {"furthest_move": "Zn by 1.48 Å", "move_over_0.5_Å": "2 Zn and 1 O", "bonds_broken": "4 Zn–O", "bonds_made": "1 Ga–O and 2 Zn–O"}, "saddle": {"its_unstable_mode_moves_most": "Zn", "hydrogen": [{"nearest_O_Å": 1.0, "next_O_Å": 1.86, "between_those_O_Å": 2.82, "nearest_O's_metals": "Ga at 1.93 Å (4 O), Ga at 1.96 Å (5 O)", "Bader_charge_e": 0.62}], "moving_O's_metals": "Ga at 1.87 Å (4 O), Zn at 1.94 Å (4 O), Zn at 2.05 Å (4 O), Zn at 2.27 Å (4 O)", "atoms_within_3.5_Å_of_the_moving_O_xyz": "O 0.00 0.00 0.00; Ga -0.16 1.04 -1.54; Zn -0.49 -1.55 1.06; Zn 1.94 -0.47 0.47; Zn -1.70 1.34 0.70; O -0.49 2.54 -0.39; O 1.66 0.80 1.93; Zn 1.20 2.33 0.75; O -1.88 0.79 -2.03; O -2.06 -2.09 0.15; O 1.61 -2.26 1.17; O 0.95 0.78 -2.93; O -0.59 -1.42 2.99; O -1.41 1.78 2.58; O 2.60 2.23 -0.56", "imaginary_wavenumber_cm⁻¹": 54}, "end": {"hydrogen_is": "a hydroxyl", "hydrogen": [{"nearest_O_Å": 0.994, "next_O_Å": 1.92, "between_those_O_Å": 2.87, "nearest_O's_metals": "Ga at 1.93 Å (4 O), Ga at 1.95 Å (5 O)", "Bader_charge_e": 0.62}]}, "end_over_the_start_eV": {"r²SCAN": 0.76, "HSE06": 0.75, "DD-PBE0": 0.75, "HISS": 0.8, "HSE06, relaxed": 0.75}, "barrier_eV": {"r²SCAN": 0.92, "HSE06": 0.93, "DD-PBE0": 0.96, "HISS": 1.06, "HSE06, relaxed": 0.93}, "barrier's_range_across_methods": {"eV": 0.14, "percent_of_their_mean": 15}, "zero-point_change_eV": -0.06, "rates": {"100 °C": {"prefactor_THz": 52.0, "log10_of_the_rate_per_second": {"r²SCAN": 1.2, "HSE06": 1.2, "DD-PBE0": 0.8, "HISS": -0.6, "HSE06, relaxed": 1.2}, "range_in_decades": 1.9, "H's_rate_over_D's": 1.2}, "250 °C": {"prefactor_THz": 38.0, "log10_of_the_rate_per_second": {"r²SCAN": 4.7, "HSE06": 4.7, "DD-PBE0": 4.4, "HISS": 3.3, "HSE06, relaxed": 4.6}, "range_in_decades": 1.3, "H's_rate_over_D's": 1.1}, "400 °C": {"prefactor_THz": 32.0, "log10_of_the_rate_per_second": {"r²SCAN": 6.6, "HSE06": 6.6, "DD-PBE0": 6.3, "HISS": 5.5, "HSE06, relaxed": 6.5}, "range_in_decades": 1.0, "H's_rate_over_D's": 1.1}}}, {"hop": "the proton moves to another O", "saddles_on_the_way": 3, "H_moves_Å": [3.82], "film's_change": {"furthest_move": "O by 1.04 Å", "move_over_0.5_Å": "2 O, 2 Zn and 1 Ga", "bonds_broken": "1 Ga–O and 2 Zn–O", "bonds_made": "2 Zn–O"}, "saddle": {"its_unstable_mode_moves_most": "H", "hydrogen": [{"nearest_O_Å": 1.17, "next_O_Å": 1.28, "between_those_O_Å": 2.36, "nearest_O's_metals": "Ga at 1.91 Å (4 O), Ga at 1.96 Å (4 O), Zn at 2.07 Å (4 O)", "Bader_charge_e": 0.61}], "atoms_within_3.5_Å_of_the_moving_H_xyz": "H 0.00 0.00 0.00; O -0.45 0.64 0.86; O 0.78 -0.95 -0.37; Zn 1.21 -0.42 1.46; Zn -0.97 -1.79 -0.92; Ga -0.81 2.49 0.57; O -0.05 1.84 -2.02; O -2.32 -0.27 -1.52; Ga -1.59 0.36 2.44; Zn 1.51 -1.88 -2.00; Ga -1.80 1.37 -2.19; O 2.63 0.99 1.46; Zn 1.66 1.09 -2.54; O -2.32 -2.30 0.34; Zn -3.35 -0.44 0.15; O -2.23 2.56 -0.68", "imaginary_wavenumber_cm⁻¹": 889}, "end": {"hydrogen_is": "a hydroxyl", "hydrogen": [{"nearest_O_Å": 0.976, "next_O_Å": 2.21, "between_those_O_Å": 2.71, "nearest_O's_metals": "Ga at 1.98 Å (4 O), Ga at 2.00 Å (4 O), Zn at 2.08 Å (4 O)", "Bader_charge_e": 0.6}]}, "end_over_the_start_eV": {"r²SCAN": 1.02, "HSE06": 1.0, "DD-PBE0": 0.97, "HISS": 0.88, "HSE06, relaxed": 1.0}, "barrier_eV": {"r²SCAN": 1.18, "HSE06": 1.16, "DD-PBE0": 1.15, "HISS": 1.12, "HSE06, relaxed": 1.16}, "barrier's_range_across_methods": {"eV": 0.07, "percent_of_their_mean": 6}, "zero-point_change_eV": -0.1, "rates": {"100 °C": {"prefactor_THz": 330.0, "log10_of_the_rate_per_second": {"r²SCAN": -1.5, "HSE06": -1.1, "DD-PBE0": -1.0, "HISS": -0.6, "HSE06, relaxed": -1.1}, "range_in_decades": 0.9, "H's_rate_over_D's": 4.0}, "250 °C": {"prefactor_THz": 120.0, "log10_of_the_rate_per_second": {"r²SCAN": 2.7, "HSE06": 2.9, "DD-PBE0": 3.0, "HISS": 3.3, "HSE06, relaxed": 2.9}, "range_in_decades": 0.6, "H's_rate_over_D's": 2.8}, "400 °C": {"prefactor_THz": 69.0, "log10_of_the_rate_per_second": {"r²SCAN": 5.0, "HSE06": 5.2, "DD-PBE0": 5.2, "HISS": 5.5, "HSE06, relaxed": 5.2}, "range_in_decades": 0.5, "H's_rate_over_D's": 2.3}}}]}, {"charge": "−1", "start": {"hydrogen_is": "H on metal", "hydrogen": [{"nearest_O_Å": 2.595, "its_metals": "Zn at 1.60 Å (3 O), Zn at 1.76 Å (3 O)", "Bader_charge_e": -0.39}]}, "search": "22 relaxations at neighbouring places, 18 NEBs and 22 saddles", "hops": [{"hop": "H moves among the metals", "saddles_on_the_way": 1, "H_moves_Å": [2.93], "film's_change": {"furthest_move": "O by 1.11 Å", "move_over_0.5_Å": "1 O and 1 Zn", "bonds_broken": "1 Ga–O", "bonds_made": "2 Zn–O"}, "saddle": {"its_unstable_mode_moves_most": "H", "hydrogen": [{"nearest_O_Å": 2.31, "its_metals": "Zn at 1.58 Å (3 O), Zn at 1.72 Å (4 O)", "Bader_charge_e": -0.4}], "atoms_within_3.5_Å_of_the_moving_H_xyz": "H 0.00 0.00 0.00; Zn 1.29 -0.28 0.87; Zn -0.22 -0.70 -1.56; O -1.56 -1.65 -0.41; O 0.82 1.52 1.75; Ga -2.20 -0.88 1.07; O 0.53 0.96 -2.53; O 2.85 -0.05 -0.36; O -2.26 0.98 1.57; Zn 2.13 1.39 -1.48; O 1.30 -1.85 -2.01; Ga -0.84 1.62 2.56; O 1.82 -0.87 2.63; Zn -0.90 2.25 -2.50", "imaginary_wavenumber_cm⁻¹": 37}, "end": {"hydrogen_is": "H on metal", "hydrogen": [{"nearest_O_Å": 2.429, "its_metals": "Zn at 1.63 Å (3 O), Zn at 1.70 Å (4 O)", "Bader_charge_e": -0.4}]}, "end_over_the_start_eV": {"r²SCAN": 0.42, "HSE06": 0.41, "DD-PBE0": 0.42, "HISS": 0.46, "HSE06, relaxed": 0.39}, "barrier_eV": {"r²SCAN": 0.59, "HSE06": 0.58, "DD-PBE0": 0.59, "HISS": 0.61, "HSE06, relaxed": 0.58}, "barrier's_range_across_methods": {"eV": 0.04, "percent_of_their_mean": 6}, "zero-point_change_eV": -0.01, "rates": {"100 °C": {"prefactor_THz": 74.0, "log10_of_the_rate_per_second": {"r²SCAN": 5.9, "HSE06": 6.1, "DD-PBE0": 6.0, "HISS": 5.6, "HSE06, relaxed": 6.1}, "range_in_decades": 0.5, "H's_rate_over_D's": 1.0}, "250 °C": {"prefactor_THz": 81.0, "log10_of_the_rate_per_second": {"r²SCAN": 8.2, "HSE06": 8.4, "DD-PBE0": 8.3, "HISS": 8.0, "HSE06, relaxed": 8.3}, "range_in_decades": 0.3, "H's_rate_over_D's": 1.0}, "400 °C": {"prefactor_THz": 84.0, "log10_of_the_rate_per_second": {"r²SCAN": 9.5, "HSE06": 9.6, "DD-PBE0": 9.5, "HISS": 9.3, "HSE06, relaxed": 9.6}, "range_in_decades": 0.3, "H's_rate_over_D's": 1.0}}}, {"hop": "from H on metal to a hydroxyl", "saddles_on_the_way": 1, "H_moves_Å": [1.35], "film's_change": {"furthest_move": "Zn by 0.60 Å", "move_over_0.5_Å": "1 Zn", "bonds_made": "2 Zn–O"}, "saddle": {"its_unstable_mode_moves_most": "H", "hydrogen": [{"nearest_O_Å": 1.292, "next_O_Å": 2.84, "between_those_O_Å": 2.97, "nearest_O's_metals": "Ga at 1.87 Å (4 O), Zn at 1.98 Å (4 O), Zn at 2.03 Å (4 O)", "Bader_charge_e": 0.16}], "atoms_within_3.5_Å_of_the_moving_H_xyz": "H 0.00 0.00 0.00; O -1.11 0.11 -0.64; Zn 1.35 0.99 0.61; Zn -0.22 1.08 -2.18; Ga -2.23 0.80 0.70; Zn 1.98 -1.56 0.66; Zn -1.59 -1.67 -1.37; O -1.73 -0.03 2.26; O 1.30 -0.03 -2.63; Zn 0.10 0.69 3.02; O 1.03 -2.91 -0.38; O 0.77 2.92 1.16; O 2.76 1.63 -0.76; O 2.06 1.08 2.49", "imaginary_wavenumber_cm⁻¹": 1171}, "end": {"hydrogen_is": "a hydroxyl", "hydrogen": [{"nearest_O_Å": 1.026, "next_O_Å": 2.81, "between_those_O_Å": 2.97, "nearest_O's_metals": "Ga at 1.92 Å (4 O), Zn at 2.03 Å (4 O), Zn at 2.11 Å (4 O)", "Bader_charge_e": 0.49}], "trapped_electrons": {"of_the_highest_filled_level": "Zn with 3 O has 18% (and gains 0.70 e), Zn with 3 O has 10% (and gains 0.25 e)", "closest_of_those_metals": "Zn–Zn at 2.57 Å, against 2.98 in the perfect film"}}, "end_over_the_start_eV": {"r²SCAN": 0.98, "HSE06": 0.99, "DD-PBE0": 1.07, "HISS": 1.27, "HSE06, relaxed": 0.99}, "barrier_eV": {"r²SCAN": 1.13, "HSE06": 1.2, "DD-PBE0": 1.28, "HISS": 1.48, "HSE06, relaxed": 1.2}, "barrier's_range_across_methods": {"eV": 0.35, "percent_of_their_mean": 28}, "zero-point_change_eV": -0.11, "rates": {"100 °C": {"prefactor_THz": 460.0, "log10_of_the_rate_per_second": {"r²SCAN": -0.6, "HSE06": -1.5, "DD-PBE0": -2.6, "HISS": -5.3, "HSE06, relaxed": -1.6}, "range_in_decades": 4.7, "H's_rate_over_D's": 1.9}, "250 °C": {"prefactor_THz": 220.0, "log10_of_the_rate_per_second": {"r²SCAN": 3.5, "HSE06": 2.8, "DD-PBE0": 2.0, "HISS": 0.1, "HSE06, relaxed": 2.8}, "range_in_decades": 3.4, "H's_rate_over_D's": 1.7}, "400 °C": {"prefactor_THz": 160.0, "log10_of_the_rate_per_second": {"r²SCAN": 5.8, "HSE06": 5.2, "DD-PBE0": 4.6, "HISS": 3.1, "HSE06, relaxed": 5.2}, "range_in_decades": 2.6, "H's_rate_over_D's": 1.6}}, "notes": ["At the end, in r²SCAN, the highest filled level lies over the conduction edge or within 0.3 eV of it, so in a larger cell the band may take its electrons."]}]}], "note_on_the_runs": "A run of rough relaxations has up to four, with the time of all and the steps of the longest.", "run_times": ["rough r²SCAN relaxations of a search, in our DFT code, 10 runs (157 atoms): 250 to 1,316 s each on 4 vCPUs (AMD EPYC, Intel Xeon).", "rough r²SCAN bands, with their saddles and descents, in our DFT code, 44 runs (157 atoms): 218 to 3,543 s each on 4 vCPUs (AMD EPYC, Intel Xeon).", "r²SCAN saddle search and single point, in our DFT code, 5 runs (157 atoms): 160 to 558 s each on 8 vCPUs (AMD EPYC, Intel Xeon).", "single points in HSE06, DD-PBE0, HISS, with the search for lower states, in our DFT code, 10 runs (157 atoms): 38 to 54 s each on one H100.", "HSE06 saddle search and single point, in our DFT code, 5 runs (157 atoms): 26 to 35 s each on one H100.", "r²SCAN relaxation and single point, in our DFT code, 5 runs (157 atoms): 134 to 307 s each on 8 vCPUs (AMD EPYC, Intel Xeon).", "HSE06 relaxation and single point, in our DFT code, 5 runs (157 atoms): 22 to 28 s each on one H100.", "the whole cell's rough r²SCAN force constants, by finite differences, in our DFT code, 7 runs (157 atoms): 154 to 190 s each on one H100."]}